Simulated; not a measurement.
{"formula": "Fr2NaAlP2", "space_group": "Ibam", "property": "relaxed structure and formation energy", "method": {"name": "r²SCAN+rVV10", "program": "dft", "known_error": "On compounds with a large volume per atom in our tests, it missed measured formation enthalpies by 0.06 eV per atom and volumes by 1.7% on average."}, "notes": ["The values with spin–orbit coupling rest on a further run, with no atom moved. All the others leave it out.", "The hull is built from a list of measured and predicted phases of these elements, in the same method. Most of those were relaxed by a learned potential and then loosely by DFT, which in a few left the potential's cell as it was.", "Our list of phases has no other structure of this formula, so none was compared.", "Nearly all the compounds of Fr from which the hull is built are copies of like elements' compounds, so a missing competing phase is likelier than usual.", "Francium has no stable isotope, so this crystal is radioactive.", "The gap in r²SCAN+rVV10 is typically 20 to 30% too narrow, by our tests."], "values": {"formation_energy_eV_per_atom": -0.678, "energy_above_hull_meV_per_atom": 0, "band_gap_eV": 1.69, "gap_is_direct": false, "least_direct_gap_eV": 1.92, "density_g_per_cm3": 5.19, "volume_Å3_per_atom": 29.78, "magnetic_order": "none", "formation_energy_with_spin_orbit_eV_per_atom": -0.684, "band_gap_with_spin_orbit_eV": 1.7, "least_direct_gap_with_spin_orbit_eV": 1.88, "dimensions_of_bonding": 3, "is_polar": false, "nearest_neighbours_Å": {"Al–P": 2.44, "Na–P": 2.89, "Fr–P": 3.54}, "neighbours": {"Fr": "6 P at 3.54 to 4.23 Å, 2 Na at 3.65 Å, 2 Al at 3.79 Å and 4 Fr (2 at 4.08 and 2 at 4.20 Å)", "Na": "4 P at 2.89 Å [NaP₄, with angles of 91, 113 and 127°]", "Al": "4 P at 2.44 Å [AlP₄ tetrahedron, angles 98 to 116°]", "P": "2 Al at 2.44 Å (82° apart), 2 Na at 2.89 Å and 6 Fr at 3.54 to 4.23 Å"}, "shortest_distances_of_other_pairs_Å": {"Na–Na": 3.19, "Al–Al": 3.19, "Na–Al": 3.36}, "lowest_mixture_of_other_formulas": [{"formula": "Fr3AlP2", "space_group": "P2_1/c", "share_of_atoms": 0.667, "formation_energy_eV_per_atom": -0.58, "structure_is_by_analogy": true}, {"formula": "Na3AlP2", "space_group": "Ibam", "share_of_atoms": 0.333, "formation_energy_eV_per_atom": -0.642, "structure_is_from": "the Materials Project"}], "energy_above_that_mixture_meV_per_atom": -78}, "structure": {"cell": {"a": 6.713, "b": 16.693, "c": 6.378}, "sites": [["Fr", "8j", 0.2267, 0.1742, 0], ["Na", "4a", 0, 0, 0.25], ["Al", "4b", 0.5, 0, 0.25], ["P", "8j", 0.1967, 0.4224, 0]], "relaxed_in": "r²SCAN+rVV10", "before_relaxation": {"source": "a guess, made by putting other elements into another crystal's structure, with its cell estimated from like compounds, by learned potentials and a fit to DFT's volumes", "space_group": "Ibam", "cell": {"a": 6.811, "b": 16.638, "c": 6.42}, "sites": [["Fr", "8j", 0.2276, 0.1738, 0], ["Na", "4a", 0, 0, 0.25], ["Al", "4b", 0.5, 0, 0.25], ["P", "8j", 0.197, 0.4201, 0]]}}, "notes_on_the_results": {"notes": ["DFT reaches this structure both by itself and after a learned potential has taken the relaxation's first steps. No distortion of lower symmetry was looked for, except any that an order of spins or orbitals brings, so the crystal may be unstable against one.", "Through its 4 P, Na shares edges with 2 Na and 2 Al, and corners with 4 Al. Through its 4 P, Al shares edges with 2 Na and 2 Al, and corners with 4 Na. That count leaves out Fr.", "The strongest bonds, judged by their lengths, form a three-dimensional network, which would be layers without the Fr–P bonds of 4.15 Å or more.", "The formation energy is relative to bcc Fr (a calculated form, as the solid has never been made), bcc Na, fcc Al and black P (measured enthalpies usually start from red P or else from white P, which lies higher).", "The relaxed crystal is itself among the listed phases, one built by analogy with a form of Cs₂NaAlP₂.", "No moments survive from a start with parallel spins.", "The band gap is indirect, from a point near k = (0.38, 0.08, 0) to Γ. The least direct gap lies at Γ. Here k is in the reciprocal axes of the conventional cell."]}, "run_times": {"relaxation_and_ground_state": ["The learned potential PET-MAD, first guess at the structure, which DFT may not use (12 atoms): 10 s on 4 vCPUs (AMD EPYC).", "r²SCAN+rVV10 single point, 4 runs (12 atoms): from 24 s (3×3×3 k-mesh) to 89 s (32 k-points, spin-polarised) on 4 vCPUs (Intel Xeon), summing to 3.8 min.", "r²SCAN+rVV10 relaxation, 2 runs (12 atoms): 62 s (3×3×3 k-mesh, 3 steps) and 2.4 min (24 k-points, 7 steps) on 4 vCPUs (Intel Xeon).", "r²SCAN+rVV10 single point with band energies (12 atoms, 32 k-points, bands at 61 k-points): 12 s on 16 vCPUs (Intel Xeon).", "r²SCAN+rVV10 single point with band energies, 2 runs (12 atoms, 32 k-points): 39 s (bands at 11 k-points) and 42 s (bands at 15 k-points) on 4 vCPUs (Intel Xeon).", "r²SCAN+rVV10+SOC single point with band energies (12 atoms, 3×3×3 k-mesh, bands at 12 k-points): 46 s on 16 vCPUs (Intel Xeon).", "Together these used 50 vCPU-minutes."]}}